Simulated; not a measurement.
{"formula": "CaLaTe2", "space_group": "P6_3/mmc", "property": "relaxed structure and formation energy", "method": {"name": "r²SCAN+rVV10", "program": "dft"}, "notes": ["A learned potential took the relaxation's first steps, and DFT finished it. No distortion of lower symmetry was looked for, except any that an order of spins or orbitals brings, so the crystal may be unstable against one.", "The values with spin–orbit coupling rest on a further run, with no atom moved and the spins started along c. All the others leave it out.", "The hull is built from a list of measured and predicted phases of these elements, in the same method. Most of those were relaxed by a learned potential and then loosely by DFT, which in a few left the potential's cell as it was.", "The formation energy is relative to fcc Ca, double hcp La and trigonal Te.", "Our list of phases has no other structure of this formula, so none was compared.", "r²SCAN+rVV10 can give a metal moments that are too large, or that the real one lacks, and can choose the wrong order."], "caution": "Some of these results are doubtful; see the notes after them.", "structure": {"cell": {"a": 4.413, "c": 15.61}, "sites": [["Ca", "2a", 0, 0, 0], ["La", "2c", "1/3", "2/3", 0.25], ["Te", "4f", "1/3", "2/3", 0.6177]], "relaxed_in": "r²SCAN+rVV10", "before_relaxation": {"source": "a calculated one from the Alexandria database", "space_group": "P6_3/mmc", "cell": {"a": 4.451, "c": 15.54}, "sites": [["Ca", "2a", 0, 0, 0], ["La", "2c", "1/3", "2/3", 0.25], ["Te", "4f", "1/3", "2/3", 0.6191]]}}, "values": {"formation_energy_eV_per_atom": -1.84, "energy_above_hull_meV_per_atom": 44, "cohesive_energy_eV_per_atom": 4.7, "band_gap_eV": 0.0, "states_at_fermi_level_per_eV_per_atom": 0.12, "unenhanced_sommerfeld_coefficient_mJ_per_K2_per_mol_of_atoms": 0.28, "density_g_per_cm3": 5.48, "volume_Å3_per_atom": 32.91, "magnetic_order": "antiferromagnetic", "kind_of_order_is_decided_in_this_method": true, "net_moment_μB_per_formula_unit": 0.0, "formation_energy_with_spin_orbit_eV_per_atom": -1.833, "band_gap_with_spin_orbit_eV": 0.0, "states_at_fermi_level_with_spin_orbit_per_eV_per_atom": 0.12, "dimensions_of_bonding": 3, "is_polar": false, "nearest_neighbours_Å": {"Ca–Te": 3.14, "La–Te": 3.28}, "neighbours": {"Ca": "6 Te at 3.14 Å [CaTe₆ octahedron]", "La": "6 Te at 3.28 Å [LaTe₆ trigonal prism]", "Te": "3 Ca at 3.14 Å and 3 La at 3.28 Å"}, "lowest_mixture_of_other_formulas": [{"formula": "CaTe", "space_group": "Fm-3m", "share_of_atoms": 0.5, "formation_energy_eV_per_atom": -1.927, "structure_is_from": "the Materials Project"}, {"formula": "LaTe", "space_group": "Fm-3m", "share_of_atoms": 0.5, "formation_energy_eV_per_atom": -1.842, "structure_is_from": "the Materials Project"}], "energy_above_that_mixture_meV_per_atom": 44}, "notes_on_the_results": {"notes": ["The states at the Fermi level are averaged over about 0.1 eV. Its bands overlap so little that this average may be what gives it most of them, so they and the Sommerfeld coefficient are only rough.", "Through its 6 Te, Ca shares edges with 6 Ca and 6 La, and corners with 6 La. Through its 6 Te, La shares edges with 6 Ca and 6 La, and corners with 6 Ca.", "It has no gap, as the valence and conduction bands overlap, by at least 0.20 eV.", "With spin–orbit coupling it has no gap, as the valence and conduction bands overlap by at least 0.21 eV. Without it there is none, as they overlap by at least 0.20 eV. The two overlaps come from different k-points, so a change in them needn't all be the coupling's.", "Its bands, in r²SCAN+rVV10, touch or overlap only slightly, and that functional can close a real gap."], "on_the_method": {"known_error": "On compounds with a large volume per atom in our tests, it missed measured formation enthalpies by 0.06 eV per atom and volumes by 1.7% on average. Its competing phases and elements may have used any of our builds. Put on one zero, their energies agreed within 0.13 meV per atom in nine of ten, but about one magnetic run in fifty ended in another state."}}, "run_times": {"relaxation_and_ground_state": ["The learned potential PET-MAD, first guess at the structure, which DFT may not use (8 atoms): 9 s on 4 vCPUs (AMD EPYC).", "r²SCAN+rVV10 single point, 5 runs (8 atoms): from 11 s (192 k-points, light settings) to 31 s (192 k-points, spin-polarised, light settings) on 4 vCPUs (Intel Xeon), summing to 1.9 min.", "r²SCAN+rVV10 single point, 6 runs (spin-polarised): from 11 s (16 atoms, 128 k-points, light settings) to 34 s (16 atoms, 96 k-points, light settings) on 16 vCPUs (Intel Xeon), summing to 2.2 min.", "r²SCAN+rVV10 relaxation (8 atoms, 243 k-points, spin-polarised, 4 steps): 17 s on 16 vCPUs (Intel Xeon).", "r²SCAN+rVV10 single point with band energies, 4 runs (8 atoms, 484 k-points, spin-polarised): from 25 s (bands at 15 k-points) to 62 s (bands at 101 k-points) on 16 vCPUs (Intel Xeon), summing to 2.8 min.", "r²SCAN+rVV10 single point with density of states (8 atoms, 98 k-points, 784-point k-mesh for the density of states, spin-polarised): 26 s on 16 vCPUs (Intel Xeon).", "r²SCAN+rVV10+SOC single point with density of states (8 atoms, 98 k-points, 784-point k-mesh for the density of states): 70 s on 16 vCPUs (Intel Xeon).", "r²SCAN+rVV10+SOC single point with band energies (8 atoms, 98 k-points, bands at 9 k-points): 24 s on 16 vCPUs (Intel Xeon).", "Together these used 2.1 vCPU-hours."]}}